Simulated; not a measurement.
{"film": "amorphous Ga–Zn oxide (Ga:Zn = 1:1)", "defect": "an oxygen vacancy", "method": "Plane-wave PAW DFT in VASP 6.6.1, with the potentials In_d, Ga_d_GW, Zn, O and H, at 450 eV, in a periodic amorphous cell of about 72 metal atoms, made self-consistent at the one k-point (¼, ¼, ¼). Each run begins with a rough one in PBEsol, which in a charged cell gives a BRMIX warning, as it starts from neutral atoms. Every run is a single point at a structure that r²SCAN relaxed in our DFT code, in a cell that a learned potential had quenched. A defect's structure is a minimum from a search about one site. It needn't be the lowest there, nor its charge the stable one. The cell has one defect for about 100 O, and a uniform background cancels any charge. Its O are matched to the perfect film's by the least movement, which also names any vacant site, and a distance from the defect is from the nearest of that site and its H. r²SCAN and LAK are meta-GGAs, and HSE06 is a screened hybrid. A shift is a core electron's binding energy, as XPS sees it, less its element's mean in the perfect cell. An initial-state shift has no hole, and is that of the depth of r²SCAN's 1s level, for the metals too. A shift with the hole comes from the cost in total energy of taking an electron from one atom's O 1s, In 3d, Ga 2p or Zn 2p shell and out of the cell, while the valence electrons relax, without spin, and the atoms and the other core electrons are held. That cost less the 1s level's depth is set against its mean over eight O, or two atoms of that metal, drawn at random from the perfect cell, and the difference is added to the initial-state shift. A defect's cell is aligned with the perfect one on the levels of the half of the atoms that lie furthest from the defect. The atoms described are any hydroxyl's O, the nearest metal to any H on metal and, where electrons are trapped, the nearby metal or pair of metals whose spheres gain most s electrons in r²SCAN. Beside an H, those must also match the metals that hold the electrons in our DFT code. If that leaves no O or no metal, the most changed one is added, which is that within 4 Å whose 1s level the defect moves most, up or down. In, Ga and Zn count as bonded to O within 2.65, 2.35 and 2.5 Å, and to H within 2.45, 2.2 and 2.25, and H to O within 1.3.", "film's_making": "The film is modelled by 8 cubic, periodic and stoichiometric cells of 162 atoms, with no surface and no hydrogen of their own. A learned potential cooled each from a melt, at 10 K/ps from 1,900 to 700 K, at no pressure. r²SCAN relaxed the cells to zero pressure, though a cube keeps a shear stress of about 1 GPa, and aged them: it put a vacancy (neutral, and +2) or a proton at each O, or a hydride beside each metal atom, relaxed, undid that and relaxed again, and kept any form that was over 0.04 eV lower with no O–O or metal–metal bond. A wider search can still find lower ones. A sputtered or ALD film isn't made so, and its structure may differ.", "known_errors": "An initial-state shift can have the wrong sign beside a defect: in our first 450 or so defects, r²SCAN's hole added 0.4 to 1.0 eV at a hydroxyl, and took 0.3 to 1.0 eV from a metal with trapped electrons, 0.2 ± 0.1 from a hydride's metal and 0.1 ± 0.2 from an O beside a vacancy. Beside a charged defect that was alone, with no free carriers, the shifts would be roughly 0.2 eV higher for each positive charge and lower for each negative one, which can be 100% of them, and that isn't added. The few drawn atoms leave the zero of the shifts with a hole unsure by about 0.04 eV, or 8% of a shift of 0.5 eV. In five defects' cells, a cutoff of 600 eV or four k-points moved r²SCAN's shifts by at most 0.01 eV, or 2% of their mean size. Between gases, such shifts were within about 5% of those of PySCF with all electrons, though each metal had only two or three gases. No larger cell was tried, and no second code has repeated a film.", "lab_check": "Against hydroxyls' measured O 1s shifts in eight crystalline hydroxides and oxyhydroxides, r²SCAN's were 14% (0.16 eV) off on average, mostly too small, which passes our bar of 25%. LAK's and HSE06's were 12% off. In amorphous InGaZnO₄, ZnGa₂O₄ and ZnAl₂O₄, seven separations of O 1s from a metal's line, less the same in that metal's own oxide, were 92% (0.23 eV) off in r²SCAN, which misses that bar, though the sources themselves scatter by 0.1 to 0.3 eV. The shifts of metal–metal bonds in GaSe and InSe had the right sign and were 33% too small, but are too few for a test. No shift at a vacancy or a hydride was checked.", "series": "XPS shifts: oxygen vacancies in amorphous Ga–Zn oxide (Ga:Zn = 1:1)", "cell": {"name": "cell 4, site 148", "atoms_with_no_defect": "Ga36 Zn36 O90", "side_Å": 12.64, "film's_density_g/cm³": 5.17}, "charge": "0", "metals_about_the_vacant_site_in_the_perfect_film": "Ga2Zn2", "atoms_within_4_Å_of_the_defect_or_described_below,_by_their_numbers_in_this_cell,_xyz_in_Å": "the vacant site: 0.00 0.00 0.00; Ga 10: -1.19 0.19 0.17; Ga 21: 0.56 -0.66 -1.38; O 154: -0.32 1.21 1.61; Zn 51: 1.63 1.04 1.34; Zn 71: 0.77 -1.84 1.41; O 108: 1.15 -2.26 -0.43; O 115: -2.24 -1.54 0.57; O 88: -2.74 0.77 -0.64; O 145: 2.41 -0.78 1.51; O 98: 1.73 0.44 -2.45; O 138: 2.26 2.18 -0.16; O 114: -0.27 -1.23 -2.97; Zn 45: 1.44 2.43 -1.93; O 150: -0.23 -1.95 2.93; Zn 57: -2.09 -1.44 2.58; O 91: -2.58 0.48 2.68; Zn 60: 3.24 -2.00 0.13; Ga 4: -1.41 1.95 2.97; O 81: -0.36 2.94 -2.43; Zn 41: -3.80 -0.81 -0.80", "atoms": [{"line": "O 1s of atom 91", "is": "the most changed O within 4 Å", "neighbours_(and_how_many_O_each_metal_has)": "Ga at 1.83 Å (4 O), Ga at 1.90 Å (4 O), Zn at 1.98 Å (4 O)", "from_the_defect_Å": 3.75, "in_the_perfect_film": "Ga at 1.85 Å (4 O), Ga at 1.96 Å (5 O), Zn at 2.03 Å (4 O)", "moved_from_there_Å": 0.55, "initial-state_shift_in_r²SCAN_eV": -0.31, "of_which_the_change_from_the_perfect_film_eV": -0.46, "shift_with_the_hole_eV": {"r²SCAN": -0.28, "LAK": -0.28, "HSE06": -0.28}}, {"line": "Ga 2p of atom 10", "is": "a metal with a share of the trapped electrons", "neighbours": "O at 1.85, 1.96 and 2.06 Å; nearest metal Ga at 2.49 Å", "from_the_defect_Å": 1.22, "in_the_perfect_film": "O at 1.89, 1.90, 1.94, 1.96 and 2.10 Å; nearest metal Ga at 2.91 Å", "moved_from_there_Å": 1.01, "s_electrons_gained_in_r²SCAN": 0.13, "initial-state_shift_in_r²SCAN_eV": 0.41, "of_which_the_change_from_the_perfect_film_eV": 0.32, "shift_with_the_hole_eV": {"r²SCAN": -0.02, "LAK": -0.02, "HSE06": -0.05}}, {"line": "Ga 2p of atom 21", "is": "a metal with a share of the trapped electrons", "neighbours": "O at 1.87, 1.93 and 1.95 Å; nearest metal Ga at 2.49 Å", "from_the_defect_Å": 1.63, "in_the_perfect_film": "O at 1.84, 1.85, 1.88 and 1.89 Å; nearest metal Zn at 2.84 Å", "moved_from_there_Å": 0.24, "s_electrons_gained_in_r²SCAN": 0.09, "initial-state_shift_in_r²SCAN_eV": 0.21, "of_which_the_change_from_the_perfect_film_eV": 0.09, "shift_with_the_hole_eV": {"r²SCAN": -0.21, "LAK": -0.24, "HSE06": -0.25}}], "other_atoms_within_4_Å": {"columns": "the atom (and its neighbours), its distance from the defect in Å, its initial-state shift in r²SCAN, and the change in that from the perfect film, in eV", "rows": ["O 154 (Ga2Zn) 2.04 0.16 0.36", "Zn 51 (4 O, was 5 O) 2.35 0.09 0.31", "Zn 71 (3 O, was 4 O) 2.44 0.90 0.66", "O 108 (GaZn3) 2.57 0.21 0.08", "O 115 (GaZn3, was Zn4) 2.78 0.06 0.31", "O 88 (Ga2Zn) 2.92 -0.24 0.22", "O 145 (Zn4) 2.95 -0.21 0.18", "O 98 (GaZn3) 3.03 0.19 -0.19", "O 138 (Zn4) 3.14 -0.04 0.12", "O 114 (Ga2Zn) 3.22 -0.08 -0.20", "Zn 45 (4 O) 3.42 -0.42 -0.09", "O 150 (GaZn2) 3.53 -0.01 0.00", "Zn 57 (4 O) 3.62 -0.40 -0.29", "Zn 60 (6 O) 3.81 -0.59 0.04", "Ga 4 (4 O) 3.83 0.34 -0.07", "O 81 (Ga2Zn) 3.83 -0.35 -0.10", "Zn 41 (4 O) 3.96 0.34 0.66"]}, "initial-state_shifts_in_r²SCAN_of_the_cell's_89_O": {"mean_change_from_the_perfect_film_of_the_11_within_4_Å_eV": 0.03, "greatest_eV": {"here": 0.81, "at_the_same_sites_in_the_perfect_film": 1.13}, "number_over_+0.8_eV": {"here": 1, "at_the_same_sites_in_the_perfect_film": 2}}, "mean_seconds_for_one_hole_on_16_vCPUs,_with_the_last_two_starting_from_r²SCAN's_orbitals": {"the start in PBEsol": 211, "r²SCAN": 271, "LAK": 327, "HSE06": 2469}, "run_times": ["r²SCAN ground state, with core levels and field gradients, in VASP, 2 runs (161 to 162 atoms): 352 to 491 s each on 16 vCPUs (AMD EPYC).", "single points with a core hole in r²SCAN, then LAK, then HSE06, in VASP, 3 runs (161 atoms): 3,256 to 3,295 s each on 16 vCPUs (AMD EPYC).", "LAK ground state, with core levels and field gradients, in VASP (161 atoms): 569 s on 16 vCPUs (AMD EPYC).", "HSE06 ground state, with core levels and field gradients, in VASP (161 atoms): 2,920 s on 16 vCPUs (Intel Xeon)."]}